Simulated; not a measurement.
{"formula": "Mn2PtBr8", "space_group": "C2/m", "property": "band gap", "method": {"name": "HSE06, without phonons or spin–orbit coupling, but for the values that name the coupling", "program": "dft", "known_error": "In our tests on 44 magnetic insulators of 3d metals, HSE06 missed the measured gap, mostly an edge of absorption, by 0.7 eV on average, and was usually too wide."}, "notes": ["Whether the gap is direct is judged in the zone of the magnetic cell, which is twice as large as the crystal's primitive cell and folds its bands.", "That is with the moments along c, and is only an estimate, since a magnet's band edges may be other states in the two methods.", "The remaining notes are on the crystal's structure and ground state.", "r²SCAN+U+rVV10 can choose the wrong magnetic order, or give one to a crystal that really has none."], "structure": {"cell": {"a": 13.706, "b": 7.131, "c": 6.643, "beta": 92.14}, "sites": [["Mn", "4i", 0.1538, 0, 0.4694], ["Pt", "2a", 0, 0, 0], ["Br", "4i", 0.1649, 0, 0.8539], ["Br", "4i", 0.3258, 0, 0.3884], ["Br", "8j", 0.0597, 0.2433, 0.244]], "relaxed_in": "r²SCAN+U+rVV10 (U = 1.7 eV on Mn)", "starting_structure": "a calculated one from the Alexandria database"}, "values": {"band_gap_eV": 2.31, "gap_type": "indirect", "least_direct_gap_eV": 2.37, "band_gap_with_spin_orbit_eV": 2.22, "sizes_of_the_largest_moments_within_atomic_spheres_μB": {"Mn": 4.39}}, "ground_state": {"method": "r²SCAN+U+rVV10", "program": "dft", "energy_above_hull_meV_per_atom": 77, "band_gap_eV": 1.63, "band_gap_with_spin_orbit_eV": 1.54, "magnetic_order": "antiferromagnetic"}, "notes_on_the_results": {"notes": ["The gap with spin–orbit coupling is HSE06's, less the 0.09 eV that the coupling takes from the gap in r²SCAN+U+rVV10 on this structure."]}, "run_times": {"this_property": ["HSE06 single point with band energies (22 atoms, 12 k-points, bands at 8 k-points, spin-polarised): 2.1 min on 32 vCPUs (Intel Xeon)."]}}